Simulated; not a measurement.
{"material": "amorphous Al₂O₃", "defect": "Ce in place of Al", "method": "These results are calculated by density functional theory, in the hybrid HSE06 unless a key names another functional. The film is modelled by 6 periodic cells, with no surface, which were chosen from 8 for a low energy and a wide gap. First the learned potential PET-MAD-S 1.6 quenched them from the melt at about 60 K/ps, with springs to keep hot anions from pairing. r²SCAN then aged each by keeping whichever of over 100 local disturbances lowered it, and r²SCAN+rVV10 relaxed it to zero stress. Plain r²SCAN then relaxed its atoms once more. Each site is a random Al atom of a cell. The film only relaxes about the defect, and isn't melted or annealed with it, so an impurity that was there during growth may be bonded otherwise. Our plane-wave PAW DFT code relaxed each charge at fixed volume and spin, first in r²SCAN (500 eV) from distorted starts and from the neighbouring charges' structures, and then in HSE06 (450 eV) from the best of those, at the k-point (¼, ¼, ¼), with Γ too for the band edges. Spin–orbit coupling and zero-point motion are left out. Charged cells have Kumagai and Oba's correction, and vertical levels that of Gake et al., both in our own code, with the film's dielectric constants from perturbation theory in r²SCAN, at Γ in one to three of its cells.", "known_error": "In our tests, mostly on vacancies, H and main-group guests in oxides and nitrides, a site's thermodynamic level in HSE06 moved by 0.05 eV in VASP at the same structures (root mean square), by 0.2 in a cell four times as large, and by 0.2 with 60% more starts, which moved a mean of six sites by 0.1. Most hardly moved, and a few by 1 eV or more. Those starts moved HSE06's vertical levels by 0.4 eV, and formation energies in both HSE06 and r²SCAN by 0.2, apart from two sites in Si₃N₄. Where we compared them, HSE06's gaps of such cells lay from about 1.5 eV under measured ones (SiO₂ and AlN) to about 1 over (Nb₂O₅), so whether a level near an edge is in a real film's gap isn't settled.", "check_against_measurements": "In HSE06, eleven vertical levels in amorphous oxides were 0.9 eV from measured absorption, photoemission and detrapping energies (root mean square), which misses our bar of 0.6, though an absorption also has the attraction that these leave out. The error in a change was 1.2 eV, against 2.1 for predicting none. HSE06's thermodynamic levels in two silicate glasses failed against redox potentials in melts: under 80% of pairs were in order, and changes were worse than predicting none. A melt compensates each charge and these cells don't, and the errors follow the defect's charge, by about 1 eV for each unit.", "definitions": "A level is the Fermi level at which two relaxed charges are equal in energy, whatever barrier lies between them. A vertical level keeps the atoms of its first charge, and has no attraction between electron and hole. Each method's edges are its own highest filled and lowest empty levels of the same cell with nothing added. They can be tail states, and they and the film's own traps can lie on the miscoordinated atoms that a fast quench leaves. U is the level at which a charge gains an electron less that at which it loses one. It is given only at sites where every carrier is on or beside the defect, and the spin on the Ce changes in both steps with no bond between anions made or broken, so its mean needn't be the difference of the mean levels. A carrier counts as spread if under about half of it lies in a sphere of 15 atoms' volume. So small a cell can't hold a shallow, hydrogen-like state. A state with no unpaired electron is spin-restricted. Each method has its own state of each charge, which is the lowest that it found, except that one with a spread carrier has to be 0.7 eV lower to count, and one with a carrier trapped elsewhere 0.5 eV. Charges that weren't tried can be lower, as the film itself can trap further carriers. A bond is any contact within 0.45 Å of the covalent radii's sum that no third atom bridges at over 80°. Formation energies have the Fermi level at the method's own valence edge, and exchange atoms with fcc Ce and fcc Al. They leave out what the glass itself gained, where undoing the defect shows a gain. If the Ce held all the change, its formal valence would be the charge plus 3. An atom's spin or share is that in its Voronoi cell.", "charges_tried": ["+1", "0", "−1"], "site": "1 of 6", "place_angstrom": [0.59, 3.12, 9.96], "bonds_of_the_Al_that_was_there_in_r2scan": "O at 1.79, O at 1.84, O at 1.86, O at 1.86, O at 1.88 Å", "the_host_cells_atoms_by_number_of_bonds_in_r2scan": {"Al": {"4": 16, "5": 25, "6": 3}, "O": {"3": 57, "4": 9}}, "structure_before_relaxing_made_from_the_r2scan_host": {"lattice_angstrom": [[10.449, 0.259, -0.019], [0.262, 10.756, 0.165], [-0.018, 0.166, 10.526]], "positions_angstrom": {"Al1": [6.58, 10.98, 6.12], "Al2": [1.52, 3.31, 2.31], "Al3": [10.37, 10.93, 10.51], "Al4": [8.77, 9.14, 6.63], "Al5": [0.96, 8.06, 4.69], "Al6": [7.98, 6.15, 5.68], "Al7": [7.41, 5.79, 0.95], "Al8": [1.61, 1.05, 4.25], "Al9": [8.69, 9.91, 3.99], "Al10": [6.87, 8.11, 9.58], "Al11": [3.22, 6.97, 6.41], "Al12": [7.49, 10.69, 8.89], "Al13": [1.97, 8.17, 0.34], "Al14": [7.81, 3.78, 6.49], "Al15": [9.69, 1.61, 2.25], "Al16": [3.84, 7.44, 8.91], "Al17": [6.01, 8.2, 6.85], "Al18": [8.77, 5.45, 8.91], "Al19": [4.64, 2.1, 4.0], "Al20": [2.36, 0.94, 8.54], "Al21": [9.95, 7.95, 9.27], "Al22": [9.3, 7.01, 3.03], "Al23": [0.28, 5.63, 0.72], "Al24": [6.92, 1.86, 1.5], "Al25": [3.53, 3.02, 10.41], "Al26": [8.29, 2.46, 8.82], "Al27": [2.07, 0.73, 1.0], "Al28": [0.48, 2.52, 6.94], "Al29": [1.43, 8.69, 7.69], "Al30": [2.34, 6.33, 3.1], "Al31": [4.79, 7.46, 1.51], "Al32": [3.37, 9.71, 3.6], "Al33": [5.03, 2.28, 7.23], "Al34": [3.55, 10.23, 6.75], "Al35": [7.92, 4.07, 3.42], "Al36": [2.69, 4.0, 5.0], "Al37": [4.94, 5.2, 5.42], "Al38": [5.03, 4.35, 2.28], "Al39": [3.0, 4.25, 7.91], "Al40": [9.11, 1.53, 5.36], "Al41": [6.05, 3.78, 9.64], "Al42": [5.94, 10.16, 3.1], "Al43": [8.3, 9.64, 1.15], "O44": [1.94, 4.58, 3.37], "O45": [7.37, 9.26, 7.85], "O46": [2.87, 2.28, 4.47], "O47": [5.61, 1.81, 5.51], "O48": [8.24, 3.07, 4.85], "O49": [7.26, 5.09, 9.97], "O50": [0.45, 1.38, 5.6], "O51": [5.01, 6.96, 5.99], "O52": [10.07, 8.86, 7.75], "O53": [2.48, 8.13, 3.67], "O54": [6.75, 4.95, 2.36], "O55": [8.8, 0.74, 9.12], "O56": [8.7, 5.3, 7.07], "O57": [3.09, 5.77, 5.11], "O58": [8.58, 5.74, 4.06], "O59": [0.42, 1.44, 0.49], "O60": [3.13, 1.2, 10.1], "O61": [4.38, 0.35, 3.52], "O62": [6.9, 3.4, 7.97], "O63": [2.2, 10.81, 2.81], "O64": [1.96, 10.34, 7.85], "O65": [0.55, 2.14, 3.14], "O66": [9.4, 3.76, 9.33], "O67": [7.03, 10.84, 1.94], "O68": [7.63, 7.79, 6.01], "O69": [8.44, 10.92, 6.26], "O70": [6.68, 4.94, 5.61], "O71": [0.93, 1.95, 8.52], "O72": [2.21, 3.86, 9.5], "O73": [0.57, 3.97, 1.0], "O74": [9.1, 6.2, 1.45], "O75": [1.55, 7.63, 6.25], "O76": [3.39, 8.48, 7.52], "O77": [3.28, 6.01, 8.01], "O78": [5.64, 2.51, 2.51], "O79": [9.16, 0.23, 1.28], "O80": [1.66, 3.81, 6.61], "O81": [7.11, 9.7, 10.31], "O82": [8.29, 7.22, 9.16], "O83": [4.59, 4.06, 4.02], "O84": [6.38, 7.2, 0.72], "O85": [4.09, 6.06, 2.31], "O86": [1.51, 6.75, 1.33], "O87": [4.86, 3.98, 0.5], "O88": [5.26, 9.76, 6.36], "O89": [4.51, 3.19, 8.81], "O90": [9.11, 2.58, 7.05], "O91": [0.46, 6.75, 3.66], "O92": [5.56, 7.6, 8.55], "O93": [9.7, 9.16, 10.57], "O94": [8.35, 2.8, 2.16], "O95": [4.81, 8.87, 2.59], "O96": [3.57, 1.15, 7.28], "O97": [8.56, 8.64, 2.68], "O98": [4.19, 3.9, 6.51], "O99": [6.98, 2.36, 10.28], "O100": [3.71, 7.99, 10.61], "O101": [1.62, 10.07, 10.91], "O102": [6.21, 0.95, 7.76], "O103": [2.65, 10.26, 5.2], "O104": [9.19, 0.72, 3.74], "O105": [2.79, 2.45, 1.48], "O106": [7.01, 10.05, 4.48], "O107": [9.82, 9.03, 5.05], "O108": [10.35, 6.18, 9.54], "O109": [1.44, 7.9, 9.27], "Ce110": [0.59, 3.12, 9.96]}}, "gap_in_hse06_ev": 5.67, "gap_in_r2scan_ev": 4.57, "levels": [{"charges": "+1/0", "above_valence_edge_in_hse06_ev": 3.28, "below_conduction_edge_in_hse06_ev": 2.39, "above_valence_edge_in_r2scan_ev": 2.84}, {"charges": "0/−1", "above_valence_edge_in_hse06_ev": 5.95, "below_conduction_edge_in_hse06_ev": -0.28, "above_valence_edge_in_r2scan_ev": 5.04, "notes_on_hse06": ["Here it lies above the conduction edge, so charge −1 is at best metastable.", "Here a carrier lies mainly on the film's atoms beyond the defect's first neighbours at charge −1, in a trap that the film has anyway or that the defect made."]}], "vertical_levels": [{"from_charge": "+1", "to_charge": "0", "above_valence_edge_in_hse06_ev": 4.53, "below_conduction_edge_in_hse06_ev": 1.14}, {"from_charge": "0", "to_charge": "+1", "above_valence_edge_in_hse06_ev": 2.06, "below_conduction_edge_in_hse06_ev": 3.61}], "states_in_hse06": [{"charge": "+1", "unpaired_electrons": 0, "lowest_of_the_charges_tried_at_fermi_levels": "below 3.28 eV", "formation_energy_in_r2scan_ev": -1.09, "correction_included_in_hse06_ev": 0.52, "bonds_of_the_added_Ce": "O at 2.06, O at 2.09, O at 2.18, O at 2.20, O at 2.21, O at 2.50, O at 2.85 Å", "unpaired_electrons_tried_in_either_method": [0], "starts": {"HSE06": 1, "r²SCAN": 6}, "largest_force_ev_per_angstrom": 0.012, "relaxed_positions_of_atoms_that_moved_over_0.15_angstrom": {"Al2": [1.47, 3.35, 2.5], "Al18": [8.59, 5.47, 8.87], "Al23": [0.16, 5.84, 0.93], "Al26": [8.03, 2.3, 8.67], "O59": [0.32, 1.33, 0.63], "O62": [6.76, 3.45, 7.86], "O66": [9.04, 3.73, 9.19], "O72": [2.38, 4.09, 9.49], "O73": [0.38, 4.21, 1.44], "O74": [8.96, 6.37, 1.49], "O102": [6.45, 1.04, 7.81], "O105": [2.56, 2.57, 1.38], "O108": [10.26, 6.03, 9.7], "Ce110": [0.48, 3.38, 10.03]}}, {"charge": "0", "unpaired_electrons": 1, "carriers": "on or beside the defect", "lowest_of_the_charges_tried_at_fermi_levels": "above 3.28 eV", "formation_energy_in_r2scan_ev": 1.75, "bonds_of_the_added_Ce": "O at 2.15, O at 2.20, O at 2.27, O at 2.29, O at 2.29, O at 2.55, O at 2.89 Å", "atoms_with_most_spin": [{"atom": "Ce110", "spin": 0.98}], "unpaired_electrons_tried_in_either_method": [1], "starts": {"HSE06": 2, "r²SCAN": 8}, "largest_force_ev_per_angstrom": 0.022, "relaxed_positions_of_atoms_that_moved_over_0.15_angstrom": {"Al2": [1.44, 3.38, 2.49], "Al18": [8.57, 5.48, 8.86], "Al23": [0.14, 5.84, 0.92], "Al26": [8.03, 2.31, 8.66], "O49": [7.07, 5.22, 9.96], "O59": [0.31, 1.27, 0.69], "O62": [6.74, 3.43, 7.82], "O66": [8.93, 3.77, 9.15], "O71": [1.05, 1.93, 8.39], "O72": [2.44, 4.15, 9.5], "O73": [0.3, 4.26, 1.54], "O74": [8.92, 6.41, 1.47], "O79": [9.06, 0.12, 1.35], "O96": [3.72, 1.1, 7.35], "O102": [6.47, 1.03, 7.81], "O105": [2.56, 2.58, 1.4], "O108": [10.22, 6.09, 9.7], "Ce110": [0.44, 3.39, 10.03]}}, {"charge": "−1", "unpaired_electrons": 2, "carriers": "some trapped elsewhere in the film", "formation_energy_in_r2scan_ev": 6.79, "correction_included_in_hse06_ev": -0.07, "bonds_of_the_added_Ce": "O at 2.15, O at 2.21, O at 2.29, O at 2.29, O at 2.29, O at 2.53, O at 2.80 Å", "atoms_with_most_spin": [{"atom": "Ce110", "spin": 0.98}, {"atom": "Al5", "spin": 0.46, "from_the_added_atom_angstrom": 7.1, "bonds": "O at 1.79, O at 1.80, O at 1.89, O at 1.93 Å"}], "other_minima": [{"uncorrected_energy_over_this_in_hse06_ev": 0.08, "unpaired_electrons": 2}, {"uncorrected_energy_over_this_in_hse06_ev": 0.25, "unpaired_electrons": 2, "carriers": "some away from the defect"}, {"uncorrected_energy_over_this_in_hse06_ev": 0.25, "unpaired_electrons": 2, "carriers": "some away from the defect"}], "unpaired_electrons_tried_in_either_method": [2], "starts": {"HSE06": 4, "r²SCAN": 11}, "largest_force_ev_per_angstrom": 0.036, "relaxed_positions_of_atoms_that_moved_over_0.15_angstrom": {"Al2": [1.44, 3.35, 2.48], "Al5": [0.96, 8.28, 4.52], "Al11": [3.19, 7.07, 6.29], "Al18": [8.59, 5.46, 8.89], "Al22": [9.26, 7.17, 3.24], "Al23": [0.13, 5.86, 1.02], "Al26": [8.07, 2.32, 8.68], "Al33": [5.16, 2.32, 7.3], "O49": [7.15, 5.18, 10.02], "O53": [2.65, 8.08, 3.71], "O59": [0.33, 1.28, 0.68], "O62": [6.78, 3.44, 7.85], "O63": [2.35, 10.82, 2.78], "O66": [9.0, 3.75, 9.14], "O68": [7.51, 7.73, 6.08], "O71": [1.05, 1.95, 8.4], "O72": [2.49, 4.14, 9.45], "O73": [0.26, 4.25, 1.58], "O74": [8.95, 6.46, 1.58], "O75": [1.54, 7.77, 6.13], "O77": [3.26, 6.08, 7.87], "O96": [3.73, 1.11, 7.36], "O97": [8.39, 8.68, 2.72], "O102": [6.49, 1.02, 7.81], "O105": [2.55, 2.61, 1.35], "O107": [9.55, 8.64, 5.0], "O108": [10.24, 6.1, 9.77], "Ce110": [0.5, 3.43, 10.06]}}]}